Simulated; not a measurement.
{"formula": "SiS2", "space_group": "P2_1/c", "property": "pair of antisites", "of": {"defect": "S and Si on each other's sites", "ends_as": "another defect, in which an exchanged atom lies far from the site that it was given", "charge": 0}, "method": {"name": "r²SCAN+rVV10 supercell, relaxed in a fixed cell", "program": "dft", "known_error": "It wasn't checked against measurement; in our tests larger cells changed it by up to 0.52 eV, and may change it by more where the two atoms aren't neighbours or leave their sites."}, "notes": ["Two nearby atoms of unlike elements, from among S and Si, were exchanged in a supercell of 72 atoms that repeats every 12.3 Å, and all atoms were relaxed in the fixed cell.", "Only the neutral defect was calculated, though in a crystal with a gap a charged one may cost less.", "An element's sites are numbered in the order in which the structure lists them.", "The remaining notes are on the crystal's structure and ground state.", "The gap in r²SCAN+rVV10 is typically 20 to 30% too narrow, by our tests."], "values": {"energy_to_exchange_two_nearby_atoms_eV": 4.78}, "structure": {"cell": {"a": 6.192, "b": 7.814, "c": 5.843, "beta": 103.78}, "sites": [["Si", "4e", 0.1223, 0.1352, 0.1171], ["S", "4e", 0.2286, 0.6065, 0.5115], ["S", "4e", 0.2521, 0.1412, 0.4903]], "relaxed_in": "r²SCAN+rVV10", "starting_structure": "a calculated one from the Materials Project"}, "ground_state": {"method": "r²SCAN+rVV10", "program": "dft", "energy_above_hull_meV_per_atom": 0, "magnetic_order": "none"}, "notes_on_the_results": {"notes": ["The cheapest pair is S2–Si (2.14 Å), whose exchange takes 4.78 eV.", "The exchanged Si ends 1.4 Å and the exchanged S ends 1.2 Å from the site that it was given, so the energy is that of what the swap turns into, and not of a plain pair of antisites. The distances that shorten by 0.4 Å or more, to under 3.6 Å, are 1 S–Si from 3.66 to 2.24 Å, 1 Si–Si from 4.33 to 3.04 Å, 1 S–Si from 3.85 to 2.97 Å, 1 Si–Si from 4.55 to 3.51 Å, 1 S–S from 4.27 to 3.39 Å and 1 S–S from 4.55 to 3.57 Å. In all, 1 S and 1 Si move by 1.2 to 1.4 Å.", "The crystal's gap in r²SCAN+rVV10 is 3.36 eV, and the swap leaves 2.0 electrons in it, about 1.1 eV above the valence band, and 2.0 empty states in it, about 2.6 eV above the valence band.", "A learned potential (PET-OMat) gave DFT its first guesses, and found no other low minimum by pushing the atoms around this pair, leaving aside any in which it goes back. Also relaxed: S1–Si (2.14 Å), 0.99 eV higher; S2–Si (2.13 Å), 1.19 eV higher; another S1–Si (2.14 Å), 1.85 eV higher. The relaxation kept any symmetry that the pair has, which may be all that stops its atoms from going back."]}, "run_times": {"this_property": ["The learned potential PET-OMat, relaxations of a supercell with an antisite pair, 2 runs (72 atoms, 2 defect positions): 91 s to 1.8 min each on 16 vCPUs.", "r²SCAN+rVV10 relaxation in a fixed cell, 3 runs (72 atoms, 4 k-points): from 23 s (6 steps) to 27 s (8 steps) on 16 vCPUs (AMD EPYC), summing to 75 s.", "r²SCAN+rVV10 single point, 5 runs (72 atoms): from 24 s to 29 s (both of those: 4 k-points, spin-polarised) on 16 vCPUs (AMD EPYC), summing to 2.1 min.", "r²SCAN+rVV10 single point, 7 runs: from 13 s (12 atoms, 24 k-points) to 2.6 min (72 atoms, 12 k-points) on 4 vCPUs, summing to 8.7 min.", "r²SCAN+rVV10 relaxation in a fixed cell, 3 runs (72 atoms, 4 k-points): from 26 s (8 steps) to 1.9 min (6 steps) on 16 vCPUs (Intel Xeon), summing to 3.6 min.", "Together these used 3.3 vCPU-hours.", "Its runs, timed or not, include those on the perfect crystal."]}}